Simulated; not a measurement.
{"material": "amorphous SiO₂/largely crystalline HfO₂ with an oxide layer of 50% Sc and 50% Tc", "family": "dipole layers between amorphous silica and largely crystalline hafnia", "design": {"dopant": "Sc", "codopant": "Tc", "share": 50}, "added_cations_1e14_per_cm2": {"Sc": 3.63, "Tc": 3.63}, "method": "Learned potentials made this structure. NEP89 quenched the two films, and PET-MAD relaxed them, and then, with every mass set to 25 u, melted the middle of the stack at 5000 K, held it at 3200 K for 4.5 ps, cooled it to 1400 K in 9 ps and then to 100 K, and relaxed it. r²SCAN at 500 eV (PAW, Γ point, dipole correction) then relaxed it for up to 12 steps, towards 0.12 eV/Å. Atoms tagged 0 stayed where the potentials put them, and those tagged 2 moved as one body. The undoped stacks' and crystalline oxides' values were calculated beforehand in the DFT code, with the same PAW files. A threshold shift is the vacuum step of a blank, which is the same stack with a layer of HfO₂, less this stack's. In trials with Tc alone, no chain of bonds joined the silica to the hafnia in 8 of 11 cells. The shift of such a cell is that of two separate faces with the oxide between them, and not of a bonded gate stack.", "check_against_measurements": "This method missed its check: for six elements, differences between mean shifts were 0.32 V off, where 0.25 was allowed and predicting no change gives 0.44. That supports a large change's direction, and not its size. The other quantities are unchecked. Measured with Sc alone, in other stacks: −0.05 V for a whole film of its oxide, with fixed charge taken out (Adachi et al., ECS Transactions 11(4), 157, 2007). No measured shift was compared for Tc.", "limits": "There is no silicon channel, gate metal or fixed charge, and the layer was put at the interface by hand. The potentials have no explicit long-range electrostatics. PET-MAD's energies favour large dipoles more than r²SCAN's do, so it probably exaggerates differences between layers. The slab's free faces can set its gap. The melt's height is fixed by an assumed volume for each oxide, which the added thickness mostly repeats.", "note": "This is one small glass. Its step scatters from glass to glass by 0.6 to 1.2 V, depending on the layer, so only the mean of many is a prediction. A state's shares are as the DFT code divides it among the atoms, and another division would give other shares.", "zero_of_the_shifts": "The blank only adds HfO₂ to HfO₂, which should shift nothing, yet its vacuum step lies 0.26 ± 0.05 V from that of the stack with no layer, for an unknown cause. So the zero of these shifts is unsure by about that much, and those from the blank were mostly more negative than the measured ones. This layer's mean shift is negative from the blank and positive from the stack with no layer, so the calculation doesn't show which way it moves a threshold.", "threshold_shift_of_all_cells_V": {"mean": -0.241, "standard_error": 0.084, "cells": 105, "mean_from_the_stack_with_no_layer": 0.039}, "r2SCAN": {"vacuum_step_hafnia_less_silica_eV": -1.737, "slab_gap_eV": 1.317, "highest_filled_state_shares": {"Si": 0.0, "O": 0.93, "Hf": 0.06, "Tc": 0.0, "Sc": 0.0}, "lowest_empty_state_shares": {"Si": 0.0, "O": 0.45, "Hf": 0.01, "Tc": 0.51, "Sc": 0.03}, "threshold_shift_V": 0.137, "largest_force_left_eV_per_angstrom": 0.527, "dopants": {"Sc": {"effective_coordination_number": 4.88, "oxygen_bond_angstrom": 2.062, "share_of_its_oxygens_on_Si": 0.1, "share_of_its_oxygens_on_Hf": 0.6}, "Tc": {"effective_coordination_number": 4.05, "oxygen_bond_angstrom": 1.729, "share_of_its_oxygens_on_Si": 0.0, "share_of_its_oxygens_on_Hf": 0.29}}, "Si_O_Si_bridges": 47, "oxygens_on_one_Si": 2, "O_O_bonds": 0}, "structure_from_the_learned_potentials": {"cell_angstrom": [10.5, 10.5, 30.0], "elements": "Si Si Si Si O Si O O O O O O O O Si O Si O O O O Si Si O Si O Si Si O Si O Si O O Si O O Si Si O Si O O O Si O Si O O O O O O O O Si O O O Si O O O O O O Si O O O Si O O O O Hf Hf Hf O O Hf O Hf O Hf O O Hf O O Hf Hf O O Hf Hf O O Hf Hf O O O O Hf O O Hf O Hf O O Hf O O O O O O O Hf O O O O Hf Hf O O O O O Hf Hf O O O O O O O O Hf Hf O O Tc O O O Sc Sc O O Tc O O O Tc Tc O O O O O O Sc O O O Sc O", "tags": "1011010101001010100110011001000000101001000111001101111100101101010111101222222221111221111221211111112211122121212122121112112122111222121222221111111111111111111111111111", "positions_angstrom": [[5.448, 1.078, 10.821], [0.029, 0.477, 5.999], [3.051, 0.496, 12.344], [1.363, 1.079, 9.65], [0.359, 4.674, 5.36], [9.537, 2.625, 10.7], [9.82, 3.483, 7.382], [9.195, 1.242, 11.459], [0.684, 6.24, 7.57], [6.834, 0.414, 11.362], [0.181, 1.954, 5.348], [3.672, 9.9, 7.651], [10.037, 7.661, 9.725], [10.15, 7.222, 5.371], [4.703, 3.82, 9.347], [7.643, 7.976, 5.449], [10.264, 6.257, 8.897], [6.54, 6.491, 7.247], [8.519, 3.264, 5.079], [4.868, 10.462, 9.816], [3.314, 9.37, 12.384], [5.299, 6.483, 8.259], [2.772, 0.63, 7.05], [4.018, 4.421, 12.977], [8.34, 10.425, 11.039], [7.267, 3.893, 7.301], [9.726, 9.904, 8.52], [3.147, 5.061, 11.774], [4.418, 3.445, 7.75], [9.18, 8.419, 5.876], [9.658, 9.838, 5.2], [4.358, 3.107, 6.18], [4.987, 6.878, 5.168], [2.139, 1.494, 8.278], [0.156, 5.113, 11.564], [1.559, 10.446, 6.208], [4.513, 1.223, 12.153], [0.732, 6.16, 5.94], [6.57, 6.749, 5.659], [5.212, 7.983, 8.886], [3.713, 6.039, 5.831], [9.44, 8.628, 7.495], [3.912, 6.239, 7.435], [5.47, 2.534, 10.046], [4.181, 9.23, 9.044], [3.306, 6.705, 11.645], [8.556, 4.02, 8.256], [9.779, 0.637, 7.444], [4.747, 7.254, 17.052], [7.46, 6.562, 17.007], [2.232, 6.563, 5.438], [0.416, 2.347, 9.919], [5.535, 5.244, 9.292], [8.993, 9.076, 11.735], [8.435, 3.13, 9.607], [10.08, 7.913, 11.351], [7.074, 5.351, 5.008], [8.817, 5.601, 8.579], [9.831, 6.448, 12.046], [9.993, 3.36, 5.771], [0.5, 5.302, 9.982], [2.255, 0.841, 10.962], [3.708, 4.437, 5.483], [0.561, 10.162, 9.408], [3.584, 1.677, 6.091], [9.729, 3.805, 11.793], [7.146, 3.866, 5.677], [3.471, 4.251, 10.364], [2.936, 8.63, 9.89], [8.424, 10.125, 9.448], [2.681, 8.203, 11.438], [5.812, 2.971, 5.446], [0.727, 0.122, 21.304], [0.725, 6.557, 24.939], [7.729, 6.557, 24.932], [4.228, 10.438, 23.461], [5.978, 2.603, 24.562], [7.728, 10.44, 23.463], [5.978, 4.073, 23.169], [9.48, 6.602, 22.976], [9.477, 2.602, 24.568], [7.741, 5.894, 21.315], [4.273, 9.259, 19.549], [0.675, 5.367, 21.295], [9.81, 0.084, 16.978], [5.979, 6.601, 22.976], [9.479, 4.074, 23.178], [4.514, 4.032, 19.684], [2.759, 3.147, 15.832], [4.164, 2.661, 21.285], [5.882, 6.664, 20.81], [7.728, 5.188, 23.459], [7.724, 3.75, 24.989], [6.474, 2.585, 14.524], [0.728, 5.19, 23.464], [5.85, 1.496, 20.862], [7.779, 1.333, 16.834], [8.203, 9.283, 17.415], [9.561, 6.7, 20.884], [2.567, 1.512, 20.834], [0.793, 7.868, 21.109], [2.369, 0.103, 19.329], [2.475, 1.354, 22.979], [2.477, 9.326, 23.178], [9.647, 1.587, 20.825], [4.246, 4.276, 17.552], [9.891, 0.705, 15.132], [0.726, 10.44, 23.465], [5.98, 1.35, 22.979], [2.479, 6.646, 20.746], [2.474, 6.604, 22.981], [0.963, 2.622, 20.682], [4.228, 5.189, 23.46], [5.873, 0.296, 19.234], [4.23, 6.555, 24.934], [4.219, 0.067, 21.236], [9.477, 9.325, 23.173], [4.229, 3.748, 24.987], [1.287, 0.91, 16.8], [5.979, 9.322, 23.172], [3.132, 0.968, 17.532], [7.77, 0.449, 21.152], [9.115, 3.254, 20.085], [0.727, 1.308, 24.939], [6.205, 3.025, 19.775], [7.638, 9.776, 19.284], [2.478, 2.602, 24.565], [0.948, 3.704, 17.645], [7.726, 8.999, 24.989], [0.725, 9.0, 24.99], [4.891, 1.571, 16.387], [2.466, 8.082, 19.283], [0.8, 9.254, 19.653], [2.477, 7.853, 24.566], [4.228, 8.997, 24.988], [0.728, 3.75, 24.992], [4.036, 9.777, 17.611], [7.728, 1.308, 24.938], [9.615, 0.462, 19.075], [4.227, 1.306, 24.933], [2.478, 4.075, 23.175], [9.477, 1.353, 22.982], [5.978, 7.851, 24.562], [9.477, 7.852, 24.562], [10.033, 6.263, 16.097], [9.109, 8.398, 19.832], [5.97, 6.634, 16.092], [6.186, 7.692, 14.816], [2.452, 5.098, 19.188], [8.234, 5.061, 14.351], [9.288, 7.428, 17.7], [4.466, 3.553, 14.606], [2.295, 5.859, 16.382], [5.458, 5.082, 15.402], [9.405, 4.732, 15.508], [0.242, 8.892, 17.648], [2.35, 1.103, 13.652], [4.161, 7.811, 21.039], [2.52, 4.465, 17.25], [6.482, 1.294, 15.693], [6.532, 10.344, 14.88], [1.591, 4.857, 12.244], [3.298, 2.376, 18.944], [8.669, 3.894, 16.765], [5.596, 5.646, 19.233], [9.874, 6.009, 19.015], [1.009, 1.792, 14.951], [6.274, 8.355, 19.716], [4.176, 5.328, 21.334], [1.093, 8.287, 11.764], [0.268, 4.197, 19.565], [0.136, 3.718, 14.782]]}, "structure_after_r2SCAN": {"cell_angstrom": [10.5, 10.5, 30.0], "elements": "Si Si Si Si O Si O O O O O O O O Si O Si O O O O Si Si O Si O Si Si O Si O Si O O Si O O Si Si O Si O O O Si O Si O O O O O O O O Si O O O Si O O O O O O Si O O O Si O O O O Hf Hf Hf O O Hf O Hf O Hf O O Hf O O Hf Hf O O Hf Hf O O Hf Hf O O O O Hf O O Hf O Hf O O Hf O O O O O O O Hf O O O O Hf Hf O O O O O Hf Hf O O O O O O O O Hf Hf O O Tc O O O Sc Sc O O Tc O O O Tc Tc O O O O O O Sc O O O Sc O", "tags": "1011010101001010100110011001000000101001000111001101111100101101010111101222222221111221111221211111112211122121212122121112112122111222121222221111111111111111111111111111", "positions_angstrom": [[5.475, 1.088, 10.792], [0.029, 0.477, 5.999], [3.091, 0.505, 12.3], [1.365, 1.076, 9.639], [0.359, 4.674, 5.36], [9.539, 2.618, 10.674], [9.82, 3.483, 7.382], [9.225, 1.233, 11.44], [0.684, 6.24, 7.57], [6.862, 0.445, 11.349], [0.181, 1.954, 5.348], [3.672, 9.9, 7.651], [10.038, 7.657, 9.726], [10.15, 7.222, 5.371], [4.714, 3.825, 9.329], [7.643, 7.976, 5.449], [10.264, 6.26, 8.891], [6.54, 6.491, 7.247], [8.519, 3.264, 5.079], [4.916, 10.46, 9.792], [3.337, 9.38, 12.376], [5.299, 6.483, 8.259], [2.772, 0.63, 7.05], [4.051, 4.479, 12.886], [8.354, 10.42, 11.043], [7.267, 3.893, 7.301], [9.726, 9.904, 8.52], [3.145, 5.07, 11.706], [4.418, 3.445, 7.75], [9.18, 8.419, 5.876], [9.658, 9.838, 5.2], [4.358, 3.107, 6.18], [4.987, 6.878, 5.168], [2.139, 1.494, 8.278], [0.182, 5.096, 11.534], [1.559, 10.446, 6.208], [4.546, 1.222, 12.12], [0.732, 6.16, 5.94], [6.57, 6.749, 5.659], [5.219, 7.983, 8.883], [3.713, 6.039, 5.831], [9.44, 8.628, 7.495], [3.912, 6.239, 7.435], [5.484, 2.543, 10.025], [4.201, 9.237, 9.035], [3.24, 6.715, 11.598], [8.556, 4.02, 8.256], [9.779, 0.637, 7.444], [4.616, 7.733, 16.608], [7.393, 7.143, 16.526], [2.232, 6.563, 5.438], [0.428, 2.351, 9.915], [5.549, 5.246, 9.287], [8.993, 9.067, 11.743], [8.43, 3.112, 9.593], [10.1, 7.925, 11.345], [7.074, 5.351, 5.008], [8.817, 5.601, 8.579], [9.922, 6.453, 12.049], [9.993, 3.36, 5.771], [0.51, 5.298, 9.96], [2.295, 0.836, 10.917], [3.708, 4.437, 5.483], [0.559, 10.162, 9.405], [3.584, 1.677, 6.091], [9.727, 3.805, 11.757], [7.146, 3.866, 5.677], [3.457, 4.26, 10.302], [2.946, 8.664, 9.879], [8.431, 10.118, 9.453], [2.676, 8.236, 11.419], [5.812, 2.971, 5.446], [0.756, 0.558, 20.678], [0.738, 6.982, 24.3], [7.741, 6.982, 24.293], [4.241, 10.863, 22.823], [5.99, 3.028, 23.923], [7.74, 10.865, 22.824], [5.99, 4.498, 22.531], [9.492, 7.027, 22.338], [9.489, 3.027, 23.93], [7.752, 6.336, 20.684], [4.286, 9.708, 18.859], [0.678, 5.8, 20.656], [9.768, 0.498, 16.384], [5.991, 7.026, 22.338], [9.491, 4.499, 22.539], [4.565, 4.455, 18.997], [2.688, 3.356, 15.482], [4.171, 3.1, 20.6], [5.889, 7.091, 20.17], [7.741, 5.613, 22.82], [7.736, 4.175, 24.351], [6.685, 3.115, 14.154], [0.741, 5.615, 22.826], [5.853, 1.918, 20.23], [7.852, 1.824, 16.434], [8.175, 9.716, 16.832], [9.57, 7.168, 20.272], [2.557, 1.964, 20.187], [0.817, 8.319, 20.484], [2.371, 0.585, 18.671], [2.487, 1.779, 22.341], [2.489, 9.751, 22.539], [9.65, 1.976, 20.222], [4.212, 4.773, 16.804], [9.789, 1.18, 14.567], [0.738, 10.865, 22.826], [5.992, 1.775, 22.34], [2.493, 7.124, 20.138], [2.486, 7.03, 22.342], [0.934, 3.056, 20.043], [4.24, 5.614, 22.822], [5.891, 0.725, 18.611], [4.242, 6.98, 24.296], [4.222, 0.508, 20.586], [9.489, 9.75, 22.534], [4.241, 4.173, 24.349], [1.153, 1.343, 16.29], [5.991, 9.748, 22.534], [3.055, 1.472, 16.843], [7.768, 0.868, 20.546], [9.024, 3.643, 19.539], [0.74, 1.733, 24.301], [6.21, 3.426, 19.097], [7.645, 10.202, 18.693], [2.49, 3.027, 23.926], [0.812, 4.127, 17.086], [7.739, 9.424, 24.351], [0.737, 9.425, 24.352], [4.963, 2.123, 15.852], [2.476, 8.531, 18.646], [0.819, 9.704, 19.009], [2.489, 8.278, 23.927], [4.241, 9.422, 24.35], [0.74, 4.175, 24.353], [4.034, 10.319, 16.958], [7.74, 1.732, 24.3], [9.618, 0.873, 18.485], [4.239, 1.731, 24.295], [2.49, 4.5, 22.537], [9.49, 1.778, 22.344], [5.99, 8.276, 23.923], [9.489, 8.276, 23.924], [9.926, 6.741, 15.486], [9.112, 8.847, 19.247], [5.902, 7.267, 15.624], [6.07, 8.397, 14.396], [2.457, 5.586, 18.491], [8.091, 5.459, 13.817], [9.276, 7.865, 17.106], [4.57, 3.984, 14.643], [2.099, 6.074, 15.673], [5.575, 5.716, 14.857], [9.238, 5.197, 15.001], [0.228, 9.3, 17.049], [2.342, 1.152, 13.556], [4.171, 8.258, 20.391], [2.402, 4.856, 16.767], [6.602, 1.79, 15.244], [6.689, 10.875, 14.389], [1.61, 4.77, 12.201], [3.208, 2.918, 18.252], [8.487, 4.461, 16.31], [5.647, 6.063, 18.587], [9.85, 6.436, 18.422], [0.928, 2.222, 14.428], [6.278, 8.781, 19.095], [4.185, 5.76, 20.667], [1.093, 8.364, 11.743], [0.117, 4.602, 19.0], [-0.012, 4.138, 14.396]]}, "run_times": ["melt and quench of 2 cells with the learned potential PET-MAD, 64 runs (172 atoms): 2,296 to 7,483 s each on 4 vCPUs (AMD EPYC, Intel Xeon).", "r²SCAN relaxation, 128 runs (172 atoms): 174 to 1,281 s each on 16 vCPUs (AMD EPYC, Intel Xeon).", "HSE06 single point, 4 runs (172 atoms): 741 to 2,002 s each on 16 vCPUs (AMD EPYC, Intel Xeon)."]}